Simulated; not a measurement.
{"formula": "SrBi2S4", "space_group": "R-3m", "property": "relaxed structure and formation energy", "method": {"name": "r²SCAN+rVV10", "program": "dft", "known_error": "On layered crystals in our tests, it missed measured formation enthalpies by 0.08 eV per atom and volumes by 1.9% on average. Its competing phases and elements may have used any of our builds. Put on one zero, their energies agreed within 0.13 meV per atom in nine of ten, but about one magnetic run in fifty ended in another state."}, "notes": ["The values with spin–orbit coupling rest on a further run, with no atom moved. All the others leave it out. In our tests on four compounds of Pb, formation energies lay 0.12 eV per atom below measured enthalpies on average without the coupling, and 0.03 below with it.", "The hull is built from a list of measured and predicted phases of these elements, in the same method. Most of those were relaxed by a learned potential and then loosely by DFT, which in a few left the potential's cell as it was.", "Without spin–orbit coupling, which lowers free atoms of Tl, Pb, Bi and Po, the cohesive energy is too high.", "A label such as S1 counts that element's sites, in the structure's order.", "The formation energy is relative to fcc Sr (ferromagnetic in r²SCAN+rVV10, unlike the real metal; the moments lower that metal by about 8 meV per Sr atom), rhombohedral Bi and orthorhombic S₈.", "Without spin–orbit coupling, the gap in r²SCAN+rVV10 of a compound of Pb, Bi or Po can be far wider than the real one, as it is in PbTe and Bi₂Te₃.", "With spin–orbit coupling a gap in r²SCAN+rVV10 is usually too narrow, so it needn't be nearer the real one than the gap without."], "structure": {"cell": {"a": 4.091, "c": 38.426}, "sites": [["Sr", "3a", 0, 0, 0], ["Bi", "6c", 0, 0, 0.4281], ["S", "6c", 0, 0, 0.1307], ["S", "6c", 0, 0, 0.2873]], "relaxed_in": "r²SCAN+rVV10", "before_relaxation": {"source": "a calculated one, made by putting other elements into a structure from the Materials Project or the Crystallography Open Database and relaxing it with the learned potential PET-OMat", "space_group": "R-3m", "cell": {"a": 4.125, "c": 40.962}, "sites": [["Sr", "3a", 0, 0, 0], ["Bi", "6c", 0, 0, 0.4226], ["S", "6c", 0, 0, 0.1234], ["S", "6c", 0, 0, 0.2899]]}}, "values": {"formation_energy_eV_per_atom": -0.986, "energy_above_hull_meV_per_atom": 63, "cohesive_energy_eV_per_atom": 3.75, "band_gap_eV": 1.39, "gap_is_direct": true, "least_direct_gap_eV": 1.39, "density_g_per_cm3": 5.67, "volume_Å3_per_atom": 26.52, "magnetic_order": "none", "formation_energy_with_spin_orbit_eV_per_atom": -0.893, "band_gap_with_spin_orbit_eV": 0.77, "least_direct_gap_with_spin_orbit_eV": 0.77, "dimensions_of_bonding": 2, "is_polar": false, "nearest_neighbours_Å": {"Bi–S": 2.74, "Sr–S": 2.95}, "neighbours": {"Sr": "6 S at 2.95 Å [SrS₆ octahedron]", "Bi": "6 S (3 at 2.74 and 3 at 3.01 Å)", "S1": "3 Bi at 2.74 Å", "S2": "3 Sr at 2.95 Å and 3 Bi at 3.01 Å"}, "lowest_mixture_of_other_formulas": [{"formula": "Sr4Bi6S13", "space_group": "P2_1/m", "share_of_atoms": 0.821, "formation_energy_eV_per_atom": -1.178, "structure_is_by_analogy": true}, {"formula": "Bi2S3", "space_group": "Pnma", "share_of_atoms": 0.179, "formation_energy_eV_per_atom": -0.454, "structure_is_from": "the Materials Project"}], "energy_above_that_mixture_meV_per_atom": 63}, "notes_on_the_results": {"notes": ["DFT reaches this structure both by itself and after a learned potential has taken the relaxation's first steps. No distortion of lower symmetry was looked for, except any that an order of spins or orbitals brings, so the crystal may be unstable against one.", "Through its 6 S, Sr shares edges with 6 Sr and 6 Bi, and corners with 6 Bi. Through its 6 S, Bi shares edges with 3 Sr and 6 Bi, and corners with 3 Sr.", "The strongest bonds, judged by their lengths, form layers, and the shortest contact between those is S–S at 3.63 Å.", "Another structure of this formula, one built by analogy with a form of PbBi₂S₄, in space group Pnma, lies 62 meV per atom below the crystal. That structure has a formation energy of −1.048 eV per atom and 25.7 Å³ per atom, and is listed with 28 atoms in its primitive cell. On its own mesh of k-points, that structure's gap is 1.8 eV in r²SCAN+rVV10.", "No moments survive from a start with parallel spins.", "The band gap is direct, at Γ."]}, "run_times": {"relaxation_and_ground_state": ["The learned potential PET-MAD, first guess at the structure, which DFT may not use (7 atoms): 9 s on 4 vCPUs (AMD EPYC).", "r²SCAN+rVV10 single point, 3 runs (7 atoms): from 8 s to 9 s (both of those: 64 k-points, spin-polarised) on 4 vCPUs, summing to 25 s.", "r²SCAN+rVV10 relaxation, 3 runs (7 atoms): from 6 s (49 k-points, 6 steps) to 17 s (64 k-points, 8 steps) on 4 vCPUs (Intel Xeon), summing to 30 s.", "r²SCAN+rVV10 single point with band energies, 2 runs (7 atoms, 64 k-points): 8 s (bands at 48 k-points) and 9 s (bands at 3 k-points) on 4 vCPUs.", "r²SCAN+rVV10+SOC single point with band energies (7 atoms, 49 k-points, bands at 7 k-points): 13 s on 4 vCPUs (Intel Xeon Platinum 8259CL).", "r²SCAN+rVV10+SOC single point with band energies (7 atoms, 49 k-points, with a search for the band edges over many further k-points): 3 s on one H100 GPU.", "Together these used 6.3 vCPU-minutes and 3 s of an H100."]}}